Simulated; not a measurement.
{"formula": "Rb3Ca2Cl7", "space_group": "I4/mmm", "property": "electric field gradients and quadrupole couplings", "method": {"name": "r²SCAN+rVV10", "program": "dft", "known_error": "In our tests on 74 crystals, 83 quadrupole couplings of various elements lay typically 10% from the measured ones, and within 25% four times in five, though small ones can be far off."}, "notes": ["The gradients are for atoms at rest. Vzz is the tensor's principal value of largest size. A coupling is the size of eQVzz/h, for the isotope's tabulated quadrupole moment Q (Stone, IAEA, INDC(NDS)-0833, 2021). A site's number counts its element's sites in the structure's order.", "The remaining notes are on the crystal's structure and ground state.", "The gap of a halide in r²SCAN+rVV10 is typically 25 to 35% too narrow, by our tests."], "values": {"sites": {"Rb1": {"Vzz_1e21_V_per_m2": 0.6, "asymmetry": 0.0, "isotope": "87Rb", "quadrupole_coupling_size_MHz": 1.92, "highest_NQR_line_MHz": 0.961}, "Rb2": {"Vzz_1e21_V_per_m2": -2.53, "asymmetry": 0.0, "isotope": "87Rb", "quadrupole_coupling_size_MHz": 8.18, "highest_NQR_line_MHz": 4.09}, "Ca": {"Vzz_1e21_V_per_m2": -0.41, "asymmetry": 0.0, "isotope": "43Ca", "quadrupole_coupling_size_MHz": 0.401, "highest_NQR_line_MHz": 0.086}, "Cl1": {"Vzz_1e21_V_per_m2": 2.8, "asymmetry": 0.0, "Vzz_axis": "along c (towards a neighbouring Ca)", "isotope": "35Cl", "quadrupole_coupling_size_MHz": 5.54, "highest_NQR_line_MHz": 2.77}, "Cl2": {"Vzz_1e21_V_per_m2": 0.89, "asymmetry": 0.0, "Vzz_axis": "along c (towards a neighbouring Ca)", "isotope": "35Cl", "quadrupole_coupling_size_MHz": 1.76, "highest_NQR_line_MHz": 0.882}, "Cl3": {"Vzz_1e21_V_per_m2": 2.29, "asymmetry": 0.47, "Vzz_axis": "at right angles to c (towards a neighbouring Ca)", "isotope": "35Cl", "quadrupole_coupling_size_MHz": 4.52, "highest_NQR_line_MHz": 2.34}}}, "structure": {"cell": {"a": 5.309, "c": 26.852}, "sites": [["Rb", "2a", 0, 0, 0], ["Rb", "4e", 0, 0, 0.1816], ["Ca", "4e", 0, 0, 0.3995], ["Cl", "2b", 0, 0, 0.5], ["Cl", "4e", 0, 0, 0.3003], ["Cl", "8g", 0, 0.5, 0.0963]], "relaxed_in": "r²SCAN+rVV10", "starting_structure": "a calculated one from the Materials Project"}, "ground_state": {"method": "r²SCAN+rVV10", "program": "dft", "energy_above_hull_meV_per_atom": 21, "magnetic_order": "none"}, "notes_on_the_results": {"notes": ["By Löwdin's projections, Cl1's p orbital along the axis of Vzz holds 1.82 electrons, and the two across it 1.91 each on average; Cl2's p orbital along the axis of Vzz holds 1.87 electrons, and the two across it 1.92 each on average; Cl3's p orbital along the axis of Vzz holds 1.82 electrons, and the two across it 1.90 each on average. These counts move charge from anions to cations, so they compare only between sites with like neighbours, and to about 0.03 electron. In our tests an imbalance of under 0.2 electron followed the gradient poorly."]}, "run_times": {"this_property": ["r²SCAN+rVV10 single point with electric field gradients (12 atoms, 100 k-points): 18 s on 4 vCPUs (Intel Xeon).", "r²SCAN+rVV10 single point (12 atoms, 100 k-points): 29 s on 4 vCPUs (Intel Xeon).", "Together these used 3.1 vCPU-minutes."]}}